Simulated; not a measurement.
{"formula": "Ba3Ir(CN)3", "space_group": "P6_3/m", "property": "point defect", "of": {"defect": "N vacancy"}, "method": {"name": "DD-RSH-CAM supercell at one k-point, with the atoms held where r²SCAN left them after a search in PBEsol, and corrected for its size", "program": "VASP 6.6.1, with our DFT code for the band gap and the permittivities, and pydefect 0.10.1 for the correction", "known_error": "Seven anion vacancies' levels were 0.2 eV from measured ones on average."}, "notes": ["Charges from +3 to −1 were calculated, in a supercell of 60 atoms whose images lie 10.9 Å apart. There, at one mean-value k-point, away from Γ, VASP relaxed eight defect structures with PBEsol, and then, with r²SCAN, the best at each charge that the defect held. A relaxation stops, often at its first step in the second functional, once it is predicted to gain under 4 meV more in the first or 8 meV in the second, and that gain is counted. One that runs out of steps may have up to 50 meV left. The size correction (after Kumagai and Oba) uses a static permittivity of 11.6 to 14.3 by axis.", "VASP then ran DD-RSH-CAM on four of the defect's structures and on the perfect cell, with the atoms held. Those are the states that were stable in r²SCAN or might become so, and the hybrid hasn't tested any other charge. The valence-band top is the perfect cell's highest level, moved by r²SCAN's step from its k-point to the true top, and the gap of 1.5 eV is DD-RSH-CAM's by our DFT code. These values leave out spin–orbit coupling, which hardly changes the ground state's gap. DD-RSH-CAM's share of exact exchange falls from 100% at short range to 18% at long range, which is the inverse of the crystal's electronic permittivity, and is half way between at 0.4 Å. Where a band edge is made of d levels whose shell isn't full, DD-RSH-CAM's gap can be far too wide: by 1 to 3 eV in the monoxides from MnO to NiO (Liu et al., 2020, J. Phys.: Condens. Matter 32, 015502). In our tests it is 0.7 eV too wide in TiO₂, whose shell is empty, and in LiCoO₂, whose cobalt has no moment, it is 6.5 eV where HSE06 gives 4.2."], "caution": "Some of these results are doubtful; see the notes after them.", "structure": {"cell": {"a": 9.267, "c": 5.793}, "sites": [["Ba", "6h", 0.3757, 0.0715, 0.25], ["Ir", "2c", "1/3", "2/3", 0.25], ["C", "6h", 0.1477, 0.6994, 0.25], ["N", "6h", 0.0303, 0.7262, 0.25]], "relaxed_in": "r²SCAN", "starting_structure": "a calculated one from the Materials Project"}, "values": {"host_band_gap_eV": 1.49, "stable_charges": [1, 0, -1], "transition_levels": [{"charges": "+1/0", "above_valence_band_eV": 0.9, "below_conduction_band_eV": 0.59}, {"charges": "0/-1", "above_valence_band_eV": 1.16, "below_conduction_band_eV": 0.33}]}, "ground_state": {"method": "r²SCAN", "program": "our DFT code", "energy_above_hull_meV_per_atom": 0, "magnetic_order": "none"}, "notes_on_the_results": {"notes": ["As the Fermi level rises through the gap, the defect's charge goes from +1 to 0, then −1. (+1/0) lies 0.90 eV above the valence-band top and 0.59 eV below the conduction-band bottom. (0/−1) lies 1.16 eV above the valence-band top and 0.33 eV below the conduction-band bottom.", "Counting from the valence-band top, the study from r²SCAN's energies, in HSE06's gap of 1.1 eV, has (+1/0) at 0.47 eV; (0/−1) unsettled at 0.96 eV. That puts (+1/0) 0.67 eV below HSE06's conduction-band bottom. That study's energy at a charge of 0 isn't plain r²SCAN's, whose self-interaction tends to spread a carrier. The trapped electron's energy is taken from its orbital, as calculated in the same structure without that carrier. Not all of that study's levels are settled.", "At a charge of +1, its nearest C (at first 1.23 Å away) moves about 0.15 Å inwards. At a charge of 0, with one unpaired electron and 50% of the atoms' spin on one C and one Ir, its nearest C (at first 1.23 Å away) moves about 0.15 Å inwards. At a charge of −1, its nearest C (at first 1.23 Å away) moves about 0.15 Å inwards.", "At a charge of +1, DD-RSH-CAM leaves a force of 1.7 eV/Å, net of any in the perfect cell, on an atom, so that state might gain up to some tenths of an eV by relaxing. With self-interaction taken out, the study in r²SCAN traps an electron 0.67 eV from the conduction-band bottom, at a charge of 0. Methods can differ by half an eV or more on such a carrier, even on one structure.", "The remaining notes are on the crystal's structure and ground state.", "At its size, the gap in r²SCAN is typically 20 to 40% too narrow, by our tests, and can be under half the real one."]}, "run_times": {"this_property": ["Our DFT code, r²SCAN DFPT permittivity and Born charges with their ground state (20 atoms, 96 k-points, further k-points of its own for the field's response): 30 s on 16 vCPUs (AMD EPYC).", "Our DFT code, RPA@r²SCAN dielectric matrix at one q-point with its ground state (20 atoms, 2 k-points, 1,797 empty bands, 150 eV screening cutoff): 74 s on 16 vCPUs (AMD EPYC).", "Our DFT code, DD-RSH-CAM single point (20 atoms, 45 k-points): 2.5 min on 16 vCPUs (AMD EPYC).", "Our DFT code, DD-RSH-CAM's screened stand-in single point with band energies (20 atoms, 45 k-points, bands at 2 k-points): 3.4 min on 16 vCPUs (AMD EPYC).", "Our DFT code, r²SCAN single point (20 atoms, 36 k-points): 18 s on 4 vCPUs (AMD EPYC).", "Our DFT code, HSE06 single point with band energies (20 atoms, 45 k-points, bands at 2 k-points): 2.6 min on 16 vCPUs (AMD EPYC).", "Our DFT code, HSE06 single point (20 atoms, 45 k-points): 1.8 min on 16 vCPUs (AMD EPYC).", "Our DFT code, r²SCAN single point with band energies (20 atoms, 80 k-points, bands at 4 k-points): 19 s on 4 vCPUs (AMD EPYC).", "Our DFT code, r²SCAN DFPT Γ-point phonons, permittivity and Born charges with their ground state (20 atoms, 96 k-points, further k-points of its own for the field's response): 99 s on 16 vCPUs (AMD EPYC).", "pydefect, finite-size charge corrections, 22 runs: 2 to 4 s each on 4 vCPUs, summing to 60 s.", "Its runs, timed or not, include those on the perfect crystal, and the semilocal search for the defect's structures."]}}